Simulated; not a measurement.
{"formula": "Sr2CaBi2Cu2O8", "space_group": "I4/mmm", "property": "relaxed structure and formation energy", "method": {"name": "r²SCAN+rVV10", "program": "dft", "known_error": "On layered crystals in our tests, it missed measured formation enthalpies by 0.08 eV per atom and volumes by 1.9% on average. Its competing phases and elements may have used any of our builds. Put on one zero, their energies agreed within 0.13 meV per atom in nine of ten, but about one magnetic run in fifty ended in another state."}, "notes": ["A learned potential took the relaxation's first steps, and DFT finished it. No distortion of lower symmetry was looked for, except any that an order of spins or orbitals brings, so the crystal may be unstable against one.", "The values with spin–orbit coupling rest on a further run, with no atom moved and the spins started along c. All the others leave it out. In our tests on four compounds of Pb, formation energies lay 0.12 eV per atom below measured enthalpies on average without the coupling, and 0.03 below with it.", "The hull is built from a list of measured and predicted phases of these elements, in the same method. Most of those were relaxed by a learned potential and then loosely by DFT, which in a few left the potential's cell as it was.", "In our tests the cohesive energies of 22 transition metals missed by 0.4 eV per atom on average, and a compound carries its elements' errors in proportion.", "Without spin–orbit coupling, which lowers free atoms of Tl, Pb, Bi and Po, the cohesive energy is too high.", "The states at the Fermi level are averaged over about 0.1 eV.", "A label such as O1 counts that element's sites, in the structure's order.", "A real form can lie above another if it is made at high pressure or temperature. DFT can also misrank two forms, as r²SCAN puts rutile above anatase, and hcp Co above bcc.", "r²SCAN binds monovalent Cu in oxides too weakly against divalent Cu and the metal, by about 0.1 eV for each Cu atom in our test against measurement. So it makes Cu₂O unstable against CuO and Cu, though the real one is stable.", "Without a U, r²SCAN+rVV10 can turn an insulating oxide or halide with moments into a metal.", "r²SCAN+rVV10 can give a metal moments that are too large, or that the real one lacks, and can choose the wrong order."], "values": {"formation_energy_eV_per_atom": -1.887, "energy_above_hull_meV_per_atom": 83, "cohesive_energy_eV_per_atom": 4.7, "band_gap_eV": 0.0, "states_at_fermi_level_per_eV_per_atom": 0.11, "unenhanced_sommerfeld_coefficient_mJ_per_K2_per_mol_of_atoms": 0.27, "density_g_per_cm3": 6.94, "volume_Å3_per_atom": 14.16, "magnetic_order": "antiferromagnetic", "kind_of_order_is_decided_in_this_method": true, "net_moment_μB_per_formula_unit": 0.0, "formation_energy_with_spin_orbit_eV_per_atom": -1.846, "band_gap_with_spin_orbit_eV": 0.0, "states_at_fermi_level_with_spin_orbit_per_eV_per_atom": 0.11, "dimensions_of_bonding": 2, "is_polar": false, "nearest_neighbours_Å": {"Cu–O": 1.85, "Bi–O": 2.03, "Ca–O": 2.43, "Sr–O": 2.59}, "neighbours": {"Sr": "9 O (4 at 2.59, 1 at 2.72 and 4 at 2.73 Å)", "Ca": "8 O at 2.43 Å [CaO₈ cube]", "Bi": "5 O (1 at 2.03 and 4 at 2.62 Å)", "Cu": "5 O (4 at 1.85 and 1 at 2.62 Å) [CuO₄ square]", "O1": "4 Bi at 2.62 Å and 1 Sr at 2.72 Å", "O2": "1 Bi at 2.03 Å, 1 Cu at 2.62 Å and 4 Sr at 2.73 Å", "O3": "2 Cu at 1.85 Å (177° apart), 2 Ca at 2.43 Å and 2 Sr at 2.59 Å"}, "shortest_distances_of_other_pairs_Å": {"Ca–Cu": 3.03, "Cu–Cu": 3.07, "Sr–Cu": 3.21, "Sr–Ca": 3.39, "Sr–Sr": 3.7, "Ca–Ca": 3.7, "Bi–Bi": 3.7, "Sr–Bi": 3.83}, "lowest_mixture_of_other_formulas": [{"formula": "SrBi2O4", "space_group": "C2/m", "share_of_atoms": 0.467, "formation_energy_eV_per_atom": -1.904, "structure_is_from": "the Materials Project"}, {"formula": "CaCu3O4", "space_group": "Pm-3n", "share_of_atoms": 0.213, "formation_energy_eV_per_atom": -1.45, "structure_is_from": "the Materials Project"}, {"formula": "Sr2CuO3", "space_group": "Immm", "share_of_atoms": 0.2, "formation_energy_eV_per_atom": -2.376, "structure_is_from": "the Materials Project"}, {"formula": "Ca2CuO3", "space_group": "Immm", "share_of_atoms": 0.12, "formation_energy_eV_per_atom": -2.473, "structure_is_from": "the Materials Project"}], "energy_above_that_mixture_meV_per_atom": 83}, "measured": ["Measured: density 6.4 g/cm³ (2212)."], "structure": {"cell": {"a": 3.702, "c": 31.002}, "sites": [["Sr", "4e", 0, 0, 0.1094], ["Ca", "2a", 0, 0, 0], ["Bi", "4e", 0, 0, 0.3004], ["Cu", "4e", 0, 0, 0.4505], ["O", "4e", 0, 0, 0.1973], ["O", "4e", 0, 0, 0.366], ["O", "8g", 0, 0.5, 0.051]], "relaxed_in": "r²SCAN+rVV10", "before_relaxation": {"source": "a calculated one from the Alexandria database", "space_group": "I4/mmm", "cell": {"a": 3.75, "c": 31.507}, "sites": [["Sr", "4e", 0, 0, 0.1098], ["Ca", "2a", 0, 0, 0], ["Bi", "4e", 0, 0, 0.2995], ["Cu", "4e", 0, 0, 0.4506], ["O", "4e", 0, 0, 0.1996], ["O", "4e", 0, 0, 0.3654], ["O", "8g", 0, 0.5, 0.0512]]}}, "notes_on_the_results": {"notes": ["Through its 9 O, Sr shares faces with 4 Sr, 1 Ca and 4 Cu, edges with 4 Bi, and corners with 4 Sr and 4 Ca. Through its 8 O, Ca shares faces with 2 Sr, edges with 4 Ca and 8 Cu, and corners with 8 Sr. Through its 5 O, Bi shares edges with 4 Sr and 4 Bi, and corners with 4 Bi (Bi–O–Bi 177°) and 1 Cu. Through its 5 O, Cu shares faces with 4 Sr, edges with 4 Ca, and corners with 1 Bi and 4 Cu (Cu–O–Cu 177°).", "The strongest bonds, judged by their lengths, form layers, and the shortest contact between those is Bi–O at 3.19 Å.", "The formation energy is relative to fcc Sr (ferromagnetic in r²SCAN+rVV10, unlike the real metal; the moments lower that metal by about 8 meV per Sr atom), fcc Ca, rhombohedral Bi, fcc Cu and O₂ molecules.", "Another structure of this formula, one from the Materials Project in space group Ccc2, lies 65 meV per atom below the crystal. That structure has a formation energy of −1.951 eV per atom and 14.8 Å³ per atom, and is listed with 30 atoms in its primitive cell. On its own mesh of k-points, that structure's gap is zero in r²SCAN+rVV10 (a full calculation may find another magnetic order, and a gap that differs by about 1 eV).", "The relaxed crystal is itself among the listed phases, one from the Materials Project, and the Materials Project or the COD lists a sample in its space group."]}, "run_times": {"relaxation_and_ground_state": ["The learned potential PET-MAD, first guess at the structure, which DFT may not use (15 atoms): 10 s on 4 vCPUs (AMD EPYC).", "r²SCAN+rVV10 single point, 2 runs (15 atoms): 11 s (243 k-points, light settings) and 18 s (49 k-points, spin-polarised) on 4 vCPUs (Intel Xeon).", "r²SCAN+rVV10 single point, 9 runs (spin-polarised, light settings): from 16 s (15 atoms, 200 k-points) to 25 s (30 atoms, 100 k-points) on 16 vCPUs (Intel Xeon), summing to 3.3 min.", "r²SCAN+rVV10 relaxation, 5 runs (spin-polarised): from 19 s (15 atoms, 400 k-points, 3 steps) to 71 s (30 atoms, 200 k-points, 4 steps) on 16 vCPUs (Intel Xeon), summing to 3.6 min.", "r²SCAN+rVV10 single point with band energies (30 atoms, 200 k-points, bands at 125 k-points, spin-polarised): 1.8 min on 16 vCPUs (Intel Xeon).", "r²SCAN+rVV10 single point with density of states (30 atoms, 60 k-points, 480-point k-mesh for the density of states, spin-polarised): 76 s on 16 vCPUs (Intel Xeon).", "r²SCAN+rVV10+SOC single point with density of states (30 atoms, 60 k-points, 480-point k-mesh for the density of states): 3.9 min on 16 vCPUs (Intel Xeon).", "Together these used 3.7 vCPU-hours."]}}